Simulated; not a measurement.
{"series": "XPS lines: N at the O vacancy of amorphous InGaZnO₄ in a stack of amorphous Al₂O₃ on amorphous InGaZnO₄, by its depth at interface 2, amorphous InGaZnO₄ over amorphous Al₂O₃", "what_changes": "its depth, and with it the local bonds and strain, which differ from site to site. The atom with the hole differs too, as each member says", "about": "These values are gathered from the members' own records, and the series may have further members that aren't given here. A pair of members is compared in the methods that have both. The methods disagree on it if two put it in opposite orders, each by more than any stated margin, and it's otherwise too close to tell if one is within that margin. Signs are counted likewise. A percentage is null where the mean size is within the margin. Agreement between methods doesn't show that they're right.", "quantities": [{"quantity": "the change that the defect makes in an atom's In 3d binding energy, in eV, with the defect in charge −1", "methods_and_checks": ["XPS binding energies by ΔSCF in VASP 6.6.1, with plane waves to 420 eV and PAW potentials, in the screened hybrid HSE06, the meta-GGA r²SCAN and the GGA PBEsol, each self-consistent. A binding energy is the total energy with one core electron taken from one atom, less the ground state's, with the atoms held. The valence electrons relax about the hole. The hole is spherical and has no spin, and the other core electrons are frozen, so there are no multiplets, spin–orbit splittings, satellites or widths. The structures were relaxed beforehand in our DFT code's HSE06. The runs have the one k-point (¼, ¼, ¼). The electron leaves the cell, and the hole's periodic images are removed by this study's own solution of Komsa and Pasquarello's model, with the layers' calculated optical permittivities. That leaves a lone hole at its nearest interface, with the thick layer on each side going on for ever, and with any layer of under 8.5 Å between them as it is. No layer has free carriers. The defect has the lowest form that a search found near its site, from starts that were built by rule or proposed by learned potentials. It's named as it was built, and its bonds show what it became. Only a few of the added and near atoms have a hole. Most near ones were picked for a bond to an added atom or for the largest change of their potential in our DFT code, so they aren't typical. Each charge has the spin that a search for lower electronic states found in our DFT code, and keeps it with the hole. Of the charges that stayed at the defect, those given are up to three that HSE06 has lowest as the Fermi level crosses the upper half of the gap of amorphous InGaZnO₄, with the one at its top, and the neutral one of a bare O vacancy. None under −4 was tried, and those over +4 only for some impurities and added protons. The defect's own images are removed by that model too, with static permittivities, and its cell is lined up with the clean stack at the far atoms. Each binding energy is calculated as a difference from the same line in a gas. A shift uses no measured value. The valence edge of amorphous InGaZnO₄ is its bulk's, at the layer's middle in the clean stack, in each functional's own bands, and a crystal's includes spin–orbit coupling. Its distance from this cell's last filled level is our DFT code's, with r²SCAN's for PBEsol. A measurement from the Fermi level is higher by that level's height over the edge. Against measurements, this study's HSE06 values (r²SCAN's at metals) were off on average by 0.32 eV (28.4%) in 55 shifts of atoms at interfaces or defects (with the right sign in 50 of the 51 of 0.3 eV or more), 0.33 eV (12.1%) in 16 shifts between layers (with the right sign in 16 of the 16 of 0.3 eV or more) and 0.42 eV (42% of a typical shift of 1 eV) in 38 lines counted from another element's or from a metal's Fermi level. Our marks are 25% with nine right signs in ten for each of the first two groups, and 0.5 eV for the third. By those, the first misses. Without GeO₂'s values, whose miss led us to change Ge's PAW file, the first group was 0.29 eV (26.6%) off, and the first misses. 49 more measured values have no calculated one. A measured peak's assignment to a bonding is itself often inferred, and some were measured on another shell, as Ga's and Ge's 3d. Of the shifts in the first two groups, In's 2 were 0.20 eV (41%) off, too small. As a test of the frozen core, HSE06's shifts between gas molecules were set against all-electron ΔSCF in PySCF: In 3d was, in one shift, within 0.01 eV (1%). Each value is one atom's, in one small model, and atoms of one bonding differ by a few tenths of an eV in a glass. The core is frozen but for the hole."], "members": [{"member": "a vacancy of O, with N (built at O135), 0.1 Å into the amorphous InGaZnO₄ from interface 2: In32, bonded to the added N, with bonds to five O and one N", "note": "With the defect in charge −1, 5 bonds beyond the defect's own atoms have formed or broken, so the changes include a rearrangement of the stack.", "HSE06": -0.58, "r²SCAN": -0.56, "PBEsol": -0.51}, {"member": "a vacancy of O, with N (built at O76), 2.5 Å into the amorphous InGaZnO₄ from interface 2: In28, bonded to the added N, with bonds to four O and one N", "note": "With the defect in charge −1, 4 bonds beyond the defect's own atoms have formed or broken, so the changes include a rearrangement of the stack. ", "HSE06": -0.75, "r²SCAN": -0.71, "PBEsol": -0.64}], "agreement": {"margin": 0.1, "all methods": {"on_each_member's_sign": {"agree": 2, "disagree": 0}, "on_each_pair's_order": {"agree": 1, "disagree": 0}}, "r²SCAN against HSE06": {"on_each_member's_sign": {"agree": 2, "disagree": 0}, "on_each_pair's_order": {"agree": 1, "disagree": 0}, "mean_difference": 0.03, "mean_absolute_difference_as_percent_of_the_mean_size": 4.5, "mean_absolute_difference_in_changes_between_members_as_percent_of_their_mean_size": 11.8}, "PBEsol against HSE06": {"on_each_member's_sign": {"agree": 2, "disagree": 0}, "on_each_pair's_order": {"agree": 1, "disagree": 0}, "mean_difference": 0.09, "mean_absolute_difference_as_percent_of_the_mean_size": 13.5, "mean_absolute_difference_in_changes_between_members_as_percent_of_their_mean_size": 23.5}}}, {"quantity": "the added atom's N 1s binding energy from the valence edge of amorphous InGaZnO₄, in eV, with the defect in charge −1", "methods_and_checks": ["XPS binding energies by ΔSCF in VASP 6.6.1, with plane waves to 420 eV and PAW potentials, in the screened hybrid HSE06, the meta-GGA r²SCAN and the GGA PBEsol, each self-consistent. A binding energy is the total energy with one core electron taken from one atom, less the ground state's, with the atoms held. The valence electrons relax about the hole. The hole is spherical and has no spin, and the other core electrons are frozen, so there are no multiplets, spin–orbit splittings, satellites or widths. The structures were relaxed beforehand in our DFT code's HSE06. The runs have the one k-point (¼, ¼, ¼). The electron leaves the cell, and the hole's periodic images are removed by this study's own solution of Komsa and Pasquarello's model, with the layers' calculated optical permittivities. That leaves a lone hole at its nearest interface, with the thick layer on each side going on for ever, and with any layer of under 8.5 Å between them as it is. No layer has free carriers. The defect has the lowest form that a search found near its site, from starts that were built by rule or proposed by learned potentials. It's named as it was built, and its bonds show what it became. Only a few of the added and near atoms have a hole. Most near ones were picked for a bond to an added atom or for the largest change of their potential in our DFT code, so they aren't typical. Each charge has the spin that a search for lower electronic states found in our DFT code, and keeps it with the hole. Of the charges that stayed at the defect, those given are up to three that HSE06 has lowest as the Fermi level crosses the upper half of the gap of amorphous InGaZnO₄, with the one at its top, and the neutral one of a bare O vacancy. None under −4 was tried, and those over +4 only for some impurities and added protons. The defect's own images are removed by that model too, with static permittivities, and its cell is lined up with the clean stack at the far atoms. Each binding energy is calculated as a difference from the same line in a gas, and put on an absolute scale by the measured N 1s at 405.56 eV in NH₃ (as given in Huang, J. Chem. Theory Comput., 20, 7990, 2024). A shift uses no measured value. The valence edge of amorphous InGaZnO₄ is its bulk's, at the layer's middle in the clean stack, in each functional's own bands, and a crystal's includes spin–orbit coupling. Its distance from this cell's last filled level is our DFT code's, with r²SCAN's for PBEsol. A measurement from the Fermi level is higher by that level's height over the edge. Against measurements, this study's HSE06 values (r²SCAN's at metals) were off on average by 0.32 eV (28.4%) in 55 shifts of atoms at interfaces or defects (with the right sign in 50 of the 51 of 0.3 eV or more), 0.33 eV (12.1%) in 16 shifts between layers (with the right sign in 16 of the 16 of 0.3 eV or more) and 0.42 eV (42% of a typical shift of 1 eV) in 38 lines counted from another element's or from a metal's Fermi level. Our marks are 25% with nine right signs in ten for each of the first two groups, and 0.5 eV for the third. By those, the first misses. Without GeO₂'s values, whose miss led us to change Ge's PAW file, the first group was 0.29 eV (26.6%) off, and the first misses. 49 more measured values have no calculated one. A measured peak's assignment to a bonding is itself often inferred, and some were measured on another shell, as Ga's and Ge's 3d. As a test of the frozen core, HSE06's shifts between gas molecules were set against all-electron ΔSCF in PySCF: N 1s was, on average over 5 shifts, 0.07 eV (2%) off. Each value is one atom's, in one small model, and atoms of one bonding differ by a few tenths of an eV in a glass. The core is frozen but for the hole."], "members": [{"member": "a vacancy of O, with N (built at O135), 0.1 Å into the amorphous InGaZnO₄ from interface 2: N271, added, with bonds to one Al, one Ga and one In", "note": "With the defect in charge −1, 5 bonds beyond the defect's own atoms have formed or broken, so the changes include a rearrangement of the stack.", "HSE06": 392.95, "r²SCAN": 393.7, "PBEsol": 394.27}, {"member": "a vacancy of O, with N (built at O76), 2.5 Å into the amorphous InGaZnO₄ from interface 2: N271, added, with bonds to two In, one Ga and one Zn", "note": "With the defect in charge −1, 4 bonds beyond the defect's own atoms have formed or broken, so the changes include a rearrangement of the stack. ", "HSE06": 394.07, "r²SCAN": 394.8, "PBEsol": 395.34}], "agreement": {"margin": 0.1, "all methods": {"on_each_member's_sign": {"agree": 2, "disagree": 0}, "on_each_pair's_order": {"agree": 1, "disagree": 0}}, "r²SCAN against HSE06": {"on_each_member's_sign": {"agree": 2, "disagree": 0}, "on_each_pair's_order": {"agree": 1, "disagree": 0}, "mean_difference": 0.74, "mean_absolute_difference_as_percent_of_the_mean_size": 0.2, "mean_absolute_difference_in_changes_between_members_as_percent_of_their_mean_size": 1.8}, "PBEsol against HSE06": {"on_each_member's_sign": {"agree": 2, "disagree": 0}, "on_each_pair's_order": {"agree": 1, "disagree": 0}, "mean_difference": 1.29, "mean_absolute_difference_as_percent_of_the_mean_size": 0.3, "mean_absolute_difference_in_changes_between_members_as_percent_of_their_mean_size": 4.5}}}, {"quantity": "the change that the defect makes in an atom's O 1s binding energy, in eV, with the defect in charge −1", "methods_and_checks": ["XPS binding energies by ΔSCF in VASP 6.6.1, with plane waves to 420 eV and PAW potentials, in the screened hybrid HSE06, the meta-GGA r²SCAN and the GGA PBEsol, each self-consistent. A binding energy is the total energy with one core electron taken from one atom, less the ground state's, with the atoms held. The valence electrons relax about the hole. The hole is spherical and has no spin, and the other core electrons are frozen, so there are no multiplets, spin–orbit splittings, satellites or widths. The structures were relaxed beforehand in our DFT code's HSE06. The runs have the one k-point (¼, ¼, ¼). The electron leaves the cell, and the hole's periodic images are removed by this study's own solution of Komsa and Pasquarello's model, with the layers' calculated optical permittivities. That leaves a lone hole at its nearest interface, with the thick layer on each side going on for ever, and with any layer of under 8.5 Å between them as it is. No layer has free carriers. The defect has the lowest form that a search found near its site, from starts that were built by rule or proposed by learned potentials. It's named as it was built, and its bonds show what it became. Only a few of the added and near atoms have a hole. Most near ones were picked for a bond to an added atom or for the largest change of their potential in our DFT code, so they aren't typical. Each charge has the spin that a search for lower electronic states found in our DFT code, and keeps it with the hole. Of the charges that stayed at the defect, those given are up to three that HSE06 has lowest as the Fermi level crosses the upper half of the gap of amorphous InGaZnO₄, with the one at its top, and the neutral one of a bare O vacancy. None under −4 was tried, and those over +4 only for some impurities and added protons. The defect's own images are removed by that model too, with static permittivities, and its cell is lined up with the clean stack at the far atoms. Each binding energy is calculated as a difference from the same line in a gas, and put on an absolute scale by the measured O 1s at 539.9 eV in H₂O (as given in Huang, J. Chem. Theory Comput., 20, 7990, 2024). A shift uses no measured value. The valence edge of amorphous InGaZnO₄ is its bulk's, at the layer's middle in the clean stack, in each functional's own bands, and a crystal's includes spin–orbit coupling. Its distance from this cell's last filled level is our DFT code's, with r²SCAN's for PBEsol. A measurement from the Fermi level is higher by that level's height over the edge. Against measurements, this study's HSE06 values (r²SCAN's at metals) were off on average by 0.32 eV (28.4%) in 55 shifts of atoms at interfaces or defects (with the right sign in 50 of the 51 of 0.3 eV or more), 0.33 eV (12.1%) in 16 shifts between layers (with the right sign in 16 of the 16 of 0.3 eV or more) and 0.42 eV (42% of a typical shift of 1 eV) in 38 lines counted from another element's or from a metal's Fermi level. Our marks are 25% with nine right signs in ten for each of the first two groups, and 0.5 eV for the third. By those, the first misses. Without GeO₂'s values, whose miss led us to change Ge's PAW file, the first group was 0.29 eV (26.6%) off, and the first misses. 49 more measured values have no calculated one. A measured peak's assignment to a bonding is itself often inferred, and some were measured on another shell, as Ga's and Ge's 3d. Of the shifts in the first two groups, O's 12 were 0.50 eV (32.1%) off. As a test of the frozen core, HSE06's shifts between gas molecules were set against all-electron ΔSCF in PySCF: O 1s was, on average over 15 shifts, 0.02 eV (1%) off. Each value is one atom's, in one small model, and atoms of one bonding differ by a few tenths of an eV in a glass. The core is frozen but for the hole."], "members": [{"member": "a vacancy of O, with N (built at O135), 0.1 Å into the amorphous InGaZnO₄ from interface 2: O256, 3.2 Å from the defect's centre, with bonds to three In and one Zn", "note": "With the defect in charge −1, 5 bonds beyond the defect's own atoms have formed or broken, so the changes include a rearrangement of the stack.", "HSE06": -0.26, "r²SCAN": -0.25, "PBEsol": -0.24}, {"member": "a vacancy of O, with N (built at O76), 2.5 Å into the amorphous InGaZnO₄ from interface 2: O67, 3.3 Å from the defect's centre, with bonds to three In and one Zn", "note": "With the defect in charge −1, 4 bonds beyond the defect's own atoms have formed or broken, so the changes include a rearrangement of the stack. ", "HSE06": 0.04, "r²SCAN": 0.04, "PBEsol": 0.04}], "agreement": {"margin": 0.1, "all methods": {"on_each_member's_sign": {"agree": 1, "disagree": 0, "too_close_to_tell": 1}, "on_each_pair's_order": {"agree": 1, "disagree": 0}}, "r²SCAN against HSE06": {"on_each_member's_sign": {"agree": 1, "disagree": 0, "too_close_to_tell": 1}, "on_each_pair's_order": {"agree": 1, "disagree": 0}, "mean_difference": 0.005, "mean_absolute_difference_as_percent_of_the_mean_size": 3.3, "mean_absolute_difference_in_changes_between_members_as_percent_of_their_mean_size": 3.3}, "PBEsol against HSE06": {"on_each_member's_sign": {"agree": 1, "disagree": 0, "too_close_to_tell": 1}, "on_each_pair's_order": {"agree": 1, "disagree": 0}, "mean_difference": 0.01, "mean_absolute_difference_as_percent_of_the_mean_size": 6.7, "mean_absolute_difference_in_changes_between_members_as_percent_of_their_mean_size": 6.7}}}, {"quantity": "the change that the defect makes in an atom's In 3d binding energy, in eV, with the defect in charge +5", "methods_and_checks": ["XPS binding energies by ΔSCF in VASP 6.6.1, with plane waves to 420 eV and PAW potentials, in the screened hybrid HSE06, the meta-GGA r²SCAN and the GGA PBEsol, each self-consistent. A binding energy is the total energy with one core electron taken from one atom, less the ground state's, with the atoms held. The valence electrons relax about the hole. The hole is spherical and has no spin, and the other core electrons are frozen, so there are no multiplets, spin–orbit splittings, satellites or widths. The structures were relaxed beforehand in our DFT code's HSE06. The runs have the one k-point (¼, ¼, ¼). The electron leaves the cell, and the hole's periodic images are removed by this study's own solution of Komsa and Pasquarello's model, with the layers' calculated optical permittivities. That leaves a lone hole at its nearest interface, with the thick layer on each side going on for ever, and with any layer of under 8.5 Å between them as it is. No layer has free carriers. The defect has the lowest form that a search found near its site, from starts that were built by rule or proposed by learned potentials. It's named as it was built, and its bonds show what it became. Only a few of the added and near atoms have a hole. Most near ones were picked for a bond to an added atom or for the largest change of their potential in our DFT code, so they aren't typical. Each charge has the spin that a search for lower electronic states found in our DFT code, and keeps it with the hole. Of the charges that stayed at the defect, those given are up to three that HSE06 has lowest as the Fermi level crosses the upper half of the gap of amorphous InGaZnO₄, with the one at its top, and the neutral one of a bare O vacancy. None under −4 was tried, and those over +4 only for some impurities and added protons. The defect's own images are removed by that model too, with static permittivities, and its cell is lined up with the clean stack at the far atoms. Each binding energy is calculated as a difference from the same line in a gas. A shift uses no measured value. The valence edge of amorphous InGaZnO₄ is its bulk's, at the layer's middle in the clean stack, in each functional's own bands, and a crystal's includes spin–orbit coupling. Its distance from this cell's last filled level is our DFT code's, with r²SCAN's for PBEsol. A measurement from the Fermi level is higher by that level's height over the edge. Against measurements, this study's HSE06 values (r²SCAN's at metals) were off on average by 0.32 eV (28.4%) in 55 shifts of atoms at interfaces or defects (with the right sign in 50 of the 51 of 0.3 eV or more), 0.33 eV (12.1%) in 16 shifts between layers (with the right sign in 16 of the 16 of 0.3 eV or more) and 0.42 eV (42% of a typical shift of 1 eV) in 38 lines counted from another element's or from a metal's Fermi level. Our marks are 25% with nine right signs in ten for each of the first two groups, and 0.5 eV for the third. By those, the first misses. Without GeO₂'s values, whose miss led us to change Ge's PAW file, the first group was 0.29 eV (26.6%) off, and the first misses. 49 more measured values have no calculated one. A measured peak's assignment to a bonding is itself often inferred, and some were measured on another shell, as Ga's and Ge's 3d. Of the shifts in the first two groups, In's 2 were 0.20 eV (41%) off, too small. As a test of the frozen core, HSE06's shifts between gas molecules were set against all-electron ΔSCF in PySCF: In 3d was, in one shift, within 0.01 eV (1%). Each value is one atom's, in one small model, and atoms of one bonding differ by a few tenths of an eV in a glass. The core is frozen but for the hole."], "members": [{"member": "a vacancy of O, with N (built at O135), 1.9 Å into the amorphous InGaZnO₄ from interface 2: In32, 2.8 Å from the defect's centre, with bonds to six O", "note": "With the defect in charge +5, the passivant has left the vacancy's neighbours, and bonds only to O257 and O256; N271 lies 2.5 Å from the site of O135, on which it was put; 36 bonds beyond the defect's own atoms have formed or broken, so the changes include a rearrangement of the stack; the far atoms' levels scatter by up to 0.30 eV about the model of its charge (30% of a shift of 1 eV), so the correction and line-up that all its values share are less sure. ", "HSE06": 1.89, "r²SCAN": 1.77, "PBEsol": 1.63}, {"member": "a vacancy of O, with N (built at O76), 3.5 Å into the amorphous InGaZnO₄ from interface 2: In28, 3.7 Å from the defect's centre, with bonds to four O", "note": "With the defect in charge +5, O93 has moved onto the site of O76; 42 bonds beyond the defect's own atoms have formed or broken, so the changes include a rearrangement of the stack; the far atoms' levels scatter by up to 0.22 eV about the model of its charge (22% of a shift of 1 eV), so the correction and line-up that all its values share are less sure. "}]}]}